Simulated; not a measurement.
{"formula": "SrLaON", "space_group": "R3m", "property": "large polarons", "method": {"name": "r²SCAN, by Fröhlich's model and Feynman's solution of it, from the band masses, the Born charges and the vibrations at Γ", "program": "dft", "known_error": "In our tests on six simple semiconductors and halides, the electrons' coupling lay within 20% of the value that follows from measurements in five (listed by Devreese, arXiv:cond-mat/0004497) and was half of it in CuCl (whose measured phonon we took from memory), and holes, edges of d or f bands and compounds of Pb, Bi or Po weren't tested."}, "notes": ["Masses are in electron masses, at the polar phonons' energy from each band edge, and α is the Fröhlich coupling. The model leaves out short-range forces, which can trap a carrier whatever its α.", "Here k is in the reciprocal vectors of the cell that is given.", "The remaining notes are on the crystal's structure and ground state.", "The gap in r²SCAN is typically 20 to 30% too narrow, by our tests."], "structure": {"cell": {"a": 3.722, "c": 18.144}, "sites": [["Sr", "3a", 0, 0, 0], ["La", "3a", 0, 0, 0.4969], ["O", "3a", 0, 0, 0.2518], ["N", "3a", 0, 0, 0.7624]], "relaxed_in": "r²SCAN", "starting_structure": "a calculated one from the Alexandria database"}, "values": {"electron_frohlich_coupling": 1.99, "electron_polaron_binding_meV": 121, "electron_polaron_mass_m_e": 0.96, "hole_frohlich_coupling": null, "hole_polaron_binding_meV": null, "hole_polaron_mass_m_e": null, "mean_longitudinal_polar_phonon_meV": 59}, "ground_state": {"method": "r²SCAN", "program": "dft", "energy_above_hull_meV_per_atom": 29, "magnetic_order": "none"}, "notes_on_the_results": {"notes": ["ε∞ is 5.40 and ε₀ is 39.1, and 1/ε∞ − 1/ε₀, as a mean over directions, is 0.159. The longitudinal polar modes that screen most lie at about 59 meV.", "Electrons, at the zone-boundary point k = (0, 0.5, 1): the conductivity mass is 0.62, and α uses ⟨√m⟩² = 0.68. Summed over the polar modes, α is 1.99, and with a mean phonon of 59 meV the length √(ħ/2mω) is 9.8 Å. The polaron is bound by 121 meV, and its mass is 0.96. With the band's anisotropy, the coupling is taken to add to the polaron's mass as α = 2.19 would in a round band. By direction and band, the masses run from about 0.43 to 1.6 or more, so one mass stands for them only roughly.", "Holes, at a point near k = (0.04, 0.48, 1): the conductivity mass is 2.4, and α uses ⟨√m⟩² = 3.1, over 2 bands. Summed over the polar modes, α is 4.28, and with a mean phonon of 59 meV the length √(ħ/2mω) is 4.5 Å. The polaron is bound by 270 meV, and its mass is 11. With the band's anisotropy, the coupling is taken to add to the polaron's mass as α = 5.26 would in a round band. The bands' mixing, which is left out, would make the polaron heavier. By direction and band, the masses run from about 1.2 to 11 or more, so one mass stands for them only roughly. So heavy a carrier, with so short a length, may really be a small polaron, which this model doesn't describe. None of these numbers for the holes counts as a value, since in r²SCAN another valley at a point near k = (0.3, 0.3, 0.01), or a flat stretch of the band, lies within 0.05 eV of their edge, and the model leaves that out."]}, "run_times": {"this_property": ["r²SCAN DFPT Γ-point phonons, permittivity and Born charges with their ground state (4 atoms, 196 k-points, further k-points of its own for the field's response): 45 s on 4 vCPUs (Intel Xeon).", "r²SCAN single point with band energies, 5 runs (4 atoms, 108 k-points): from 4 s (bands at 15 k-points) to 12 s (bands at 98 k-points) on 4 vCPUs (Intel Xeon), summing to 41 s.", "Together these used 5.7 vCPU-minutes."]}}